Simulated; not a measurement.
{"formula": "Li2Ba2SbAs", "space_group": "P-6m2", "property": "point defect", "of": {"defect": "Li vacancy", "site": ["Li", "1a", 0, 0, 0]}, "method": {"name": "DD-RSH-CAM supercell at one k-point, with the atoms held where r²SCAN+rVV10 left them after a search in PBEsol, and corrected for its size", "program": "Our DFT code for the hybrid's energies, with VASP 6.6.1 for the search and the defect's orbitals, our DFT code for the band gap and the permittivities, and pydefect 0.10.1 for the correction", "known_error": "This sort of defect wasn't checked systematically, but donors' levels deeper than 0.1 eV were 0.4 eV from measured ones on average, and anion vacancies' 0.2 eV. Those checks against measurement, and any on this hybrid's levels in the notes, took its energies from VASP, and weren't repeated with our DFT code's, which are used here."}, "notes": ["Charges from +1 to −1 were calculated, in a supercell of 48 atoms whose images lie 9.5 Å apart. There, at one mean-value k-point, away from Γ, VASP relaxed seven defect structures with PBEsol, and then, with r²SCAN+rVV10, the best at each charge that the defect held. A relaxation stops, often at its first step in the second functional, once it is predicted to gain under 4 meV more in the first or 8 meV in the second, and that gain is counted. One that runs out of steps may have up to 50 meV left. The size correction (after Kumagai and Oba) uses a static permittivity of 17 to 29 by axis. Of two sites it is on the one that is lowest at a charge of −1, by 0.30 eV in PBEsol. Its other charges were started only there, and on another site its levels may differ.", "A shallow level's depth isn't the hybrid's own, since the model takes its mass and permittivity from the study in r²SCAN.", "The remaining notes are on the crystal's structure and ground state.", "Without spin–orbit coupling, a narrow gap in r²SCAN+rVV10 of a compound of Sb, Te, Hg or Tl can be too wide as well as too narrow.", "With spin–orbit coupling a gap in r²SCAN+rVV10 is usually too narrow, so it needn't be nearer the real one than the gap without."], "values": {"host_band_gap_eV": 1.44, "stable_charges": [0, -1], "further_charges_may_be_stable": true, "transition_levels": [{"charges": "0/-1", "above_valence_band_eV": 0.01, "below_conduction_band_eV": 1.43, "kind": "shallow acceptor"}]}, "structure": {"cell": {"a": 4.76, "c": 8.955}, "sites": [["Li", "1a", 0, 0, 0], ["Li", "1d", "1/3", "2/3", 0.5], ["Ba", "2i", "2/3", "1/3", 0.2402], ["Sb", "1b", 0, 0, 0.5], ["As", "1c", "1/3", "2/3", 0]], "relaxed_in": "r²SCAN+rVV10", "starting_structure": "a calculated one from the Open Quantum Materials Database"}, "ground_state": {"method": "r²SCAN+rVV10", "program": "our DFT code", "energy_above_hull_meV_per_atom": 14, "magnetic_order": "none"}, "notes_on_the_results": {"notes": ["VASP then ran DD-RSH-CAM on three of the defect's structures and on the perfect cell, with the atoms held. Those are the states that were stable in r²SCAN or might become so, and the hybrid hasn't tested any other charge. The valence-band top is the perfect cell's highest level, moved by r²SCAN's step from its k-point to the true top, and the gap of 1.4 eV is DD-RSH-CAM's by our DFT code. These values leave out spin–orbit coupling, which narrows the ground state's gap by 0.16 eV. DD-RSH-CAM's share of exact exchange falls from 100% at short range to 12% at long range, which is the inverse of the crystal's electronic permittivity, and is half way between at 0.4 Å. Our DFT code then ran each of VASP's DD-RSH-CAM supercells again, with its own PAW files, starting from VASP's spins, and sought no other spin. The hybrid's energies and forces, the potentials for its size corrections and the perfect cell's levels are all our DFT code's. VASP's runs give only the shapes and heights of the defect's orbitals, which decide whether a state counts, and the atoms' shares of the spin.", "As the Fermi level rises through the gap, the defect's charge goes from 0 to −1. (0/−1) is shallow: no deeper state of its hole was found, and a hydrogen-like model with a calculated band mass of 0.37 free-electron masses binds it by roughly 0.012 eV. No positive state was found to be stable in the gap (but no starting structure put a second hole into the first one's distortion).", "Counting from the valence-band top, the study from r²SCAN+rVV10's energies, in HSE06's gap of 1.3 eV, has (0/−1) at 0.04 eV. That puts (0/−1) 1.30 eV below HSE06's conduction-band bottom. That study's energy at a charge of 0 isn't plain r²SCAN's, whose self-interaction tends to spread a carrier. The trapped hole's energy is taken from its orbital, as calculated in the same structure without that carrier.", "At a charge of −1, its 3 nearest As (at first 2.75 Å away) move about 0.1 Å outwards."]}, "run_times": {"this_property": ["Our DFT code, r²SCAN DFPT permittivity and Born charges with their ground state (6 atoms, 196 k-points, further k-points of its own for the field's response): 29 s on 16 vCPUs (Intel Xeon).", "Our DFT code, RPA@r²SCAN dielectric matrix at one q-point with its ground state (6 atoms, 4 k-points, 733 empty bands, 150 eV screening cutoff): 8 s on 16 vCPUs (AMD EPYC).", "Our DFT code, DD-RSH-CAM single point (6 atoms, 108 k-points): 31 s on 16 vCPUs (Intel Xeon).", "Our DFT code, DD-RSH-CAM's screened stand-in single point with band energies (6 atoms, 108 k-points, bands at 1 k-point): 42 s on 16 vCPUs (Intel Xeon).", "Our DFT code, r²SCAN single point, 2 runs (6 atoms): 8 s (75 k-points) and 16 s (320 k-points) on 4 vCPUs (Intel Xeon).", "Our DFT code, r²SCAN single point with band energies, 3 runs (6 atoms): from 9 s (75 k-points, bands at 18 k-points) to 17 s (75 k-points, bands at 56 k-points) on 4 vCPUs (Intel Xeon), summing to 39 s.", "Our DFT code, HSE06 single point with band energies (6 atoms, 108 k-points, bands at 1 k-point): 53 s on 16 vCPUs (Intel Xeon).", "Our DFT code, r²SCAN DFPT Γ-point phonons, permittivity and Born charges with their ground state (6 atoms, 196 k-points, further k-points of its own for the field's response): 49 s on 16 vCPUs (Intel Xeon).", "pydefect, finite-size charge corrections, 12 runs: 2 to 4 s each on 4 vCPUs, summing to 33 s.", "Our DFT code, DD-RSH-CAM single point of a supercell, 4 runs (1 k-point): from 2.1 min to 7.0 min (both of those: 47 atoms, spin-polarised) on 4 vCPUs (Intel Xeon), summing to 16 min.", "Its runs, timed or not, include those on the perfect crystal, and the semilocal search for the defect's structures."]}}